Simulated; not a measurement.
{"formula": "ZnSc2S4", "space_group": "Fd-3m", "property": "surface energy and band edges", "of": {"face": "(1 1 0)", "termination": "half a plane of ScS2, with ZnScS2 at 1.85 Å beneath it as cut"}, "method": {"name": "r²SCAN on a slab, with HSE06 for the band edges that are marked so", "program": "dft", "known_error": "In our tests on ten faces, ionisation energies were on average 0.4 eV off in HSE06 and 0.8 in r²SCAN, and up to 1.1 and 1.7 too low (MgO), and seven faces' affinities 0.3 and 0.4 eV off on average, and up to 0.9 and 1.2; the surface energy is untested."}, "notes": ["The band edges are the crystal's own, and leave out the face's states in the gap.", "The cut leaves half of one plane on each side, and a face that ends in a whole plane can have very different values.", "The cut breaks 10.3 Sc–S (2.58 Å) and 2.6 Zn–S (2.35 Å) bonds per nm², for the two new faces together.", "The slab is bare and stoichiometric. A learned potential (PET-OMat) chose its cut and starting positions, from which r²SCAN relaxed it, with its middle held. A reconstruction may have been missed."], "caution": "Some of these results are doubtful; see the notes after them.", "structure": {"origin_choice": 2, "cell": {"a": 10.491}, "sites": [["Zn", "8a", 0.125, 0.125, 0.125], ["Sc", "16d", 0.5, 0.5, 0.5], ["S", "32e", 0.2545, 0.2545, 0.2545]], "relaxed_in": "r²SCAN", "starting_structure": "a calculated one from the Materials Project", "slab": {"atoms": 70, "thickness_A": 18.5, "surface_cell": {"a": 7.42, "b": 10.49, "gamma": 90.0}}}, "values": {"surface_energy_J_per_m2": 0.95, "ionisation_energy_eV": 6.3, "electron_affinity_eV": 5.37, "ionisation_energy_hse06_eV": 6.68, "electron_affinity_hse06_eV": 5.11, "gap_at_face_eV": 0.72, "filled_surface_states_above_valence_top_eV": 0.21, "tensile_surface_stress_averaged_over_directions_N_per_m": -0.2, "outer_atoms_move_out_from_slab_middle_A": {"S": {"least": -0.02, "greatest": 0.12}, "Sc": -0.3}}, "ground_state": {"method": "r²SCAN", "program": "dft", "energy_above_hull_meV_per_atom": 3, "magnetic_order": "none"}, "notes_on_the_results": {"notes": ["Another cut of this face, which the learned potential puts about as low or lower, wasn't calculated to the end or failed a check.", "The remaining notes are on the crystal's structure and ground state.", "Learned potentials relaxed some other structures of this formula and put them higher, and DFT didn't calculate them, so one may still be lower.", "At its size, the gap in r²SCAN is typically 20 to 40% too narrow, by our tests, and can be under half the real one."]}, "run_times": {"this_property": ["The learned potential PET-OMat, first guess at the structure, which DFT may not use (14 atoms): 10 s on 4 vCPUs (AMD EPYC).", "The learned potential PET-OMat, screening and relaxations of candidate slabs, 3 runs (at most 128 atoms): from 66 s (1 face) to 5.4 min (8 faces) on 16 vCPUs, summing to 7.6 min.", "r²SCAN single point, 15 runs: from 21 s (56 atoms, 6 k-points, cell with vacuum) to 4.7 min (84 atoms, 32 k-points, cell with vacuum) on 16 vCPUs (AMD EPYC), summing to 15 min.", "r²SCAN single point, 3 runs: from 24 s (14 atoms, 120 k-points) to 50 s (42 atoms, 6 k-points, cell with vacuum) on 4 vCPUs (AMD EPYC), summing to 1.9 min.", "r²SCAN relaxation in a fixed cell, 6 runs (cell with vacuum): from 29 s (42 atoms, 9 k-points, 7 steps) to 2.4 min (84 atoms, 6 k-points, 8 steps) on 16 vCPUs (AMD EPYC), summing to 5.9 min.", "r²SCAN single point with band energies, 3 runs (bands at 14 k-points, cell with vacuum): from 76 s (70 atoms, 12 k-points) to 2.1 min (84 atoms, 8 k-points) on 16 vCPUs (AMD EPYC), summing to 5.5 min.", "r²SCAN single point with band energies (14 atoms, 4×4×4 k-mesh, bands at 1 k-point): 8 s on 4 vCPUs (AMD EPYC).", "HSE06 single point (14 atoms, 4×4×4 k-mesh): 22 s on 16 vCPUs (AMD EPYC).", "HSE06 single point, 3 runs (6 k-points, cell with vacuum): from 1.7 min (42 atoms) to 4.0 min (56 atoms) on 16 vCPUs (AMD EPYC), summing to 8.9 min.", "Together these used 12 vCPU-hours.", "These runs were for 4 cuts of its faces together."]}}